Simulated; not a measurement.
{"title": "The residual resistivity of TiSi2 (C54) with Rh on sites of Ti, 11.9 for each 100 of all its sites, which is 36% of its Ti sites", "composition, at.%": {"Ti": 21.4, "Si": 66.7, "Rh": 11.9}, "the perfect crystal": "TiSi2 (C54), Fddd (70)", "series": ["The residual resistivity of TiSi2 (C54) with Rh on sites of Ti", "The residual resistivity of TiSi2 (C54) with defects, about 12 for each 100 of all the crystal's sites", "The residual resistivity of silicides with Rh on sites of the other element, about 12 for each 100 of all the crystal's sites"], "method": "The Kubo–Greenwood formula, summed by our own script on the levels and velocities of plane-wave PAW DFT in VASP 6.6.1, in r²SCAN, PBEsol and LDA, all on structures that PBEsol relaxed at 400 eV on 2×2×2 k-points. Each method has one self-consistent run on each cell, on 8 other inequivalent k-points, at 400 eV, with a Gaussian smearing of 0.1 eV and the PBE PAW datasets Si, Ti_pv and Rh. The runs have no spin, and no moments were tried. A periodic cell conducts perfectly by itself, so each one's conductivity, as a mean over directions, was summed with an added scattering rate η of 0.1 to 0.5 eV (a Lorentzian's half width), and fitted to 1/(ρ + aη) + cη. The result is the cells' mean ρ, and the extrapolation is our own. The atoms are at rest, so it leaves out phonons, as well as grain boundaries, surfaces, spin–orbit coupling and localisation beyond the cell.", "structures found by": "Three supercells of different shapes each had 70 Ti and 140 Si sites. In each, 25 random Ti atoms were replaced by Rh. Each cell was shaken and relaxed on the learned potential PET-MAD, and PBEsol then relaxed its atoms and its cell. The disorder is frozen in, and wasn't annealed. We didn't calculate whether the crystal would hold so much, or would hold it in this form, so a real film may instead have other defects, clusters or a second phase.", "our tests": "We compared about 680 of our results with about 3 defects for each 100 sites, in PBEsol, with the dilute limit by another method and program, which they needn't match exactly. In hosts with ample carriers, about 530 defects with no spin gave a median of 0.99 times that limit, with four fifths between 0.78 and 1.22 times, and all between 0.3 and 2.5. Another 70 weak scatterers, whose limit is under 5 µΩ·cm, gave 0.8 to 2.3 times, and 34 that were run with spin 0.2 to 1.9. In semimetals and other hosts with few carriers, 46 gave 0.1 to 3.3 times. That leaves out the cases that we call unresolved and ten whose guests lay in another place, and no larger amount was compared. The functionals share these errors, so their spread is no bound on them.", "lab check": "This method narrowly passed its lab check on crystals. r²SCAN (or PBEsol, for three with moments) was off by a factor of 1.32 on average, where our limit for passing is 1.35, against the measured residual resistivities of 21 crystals with 2 to 26% of vacancies or solutes. It gave 0.6 to 1.3 times the measured value, but 3.5 times for one nitride whose perfect crystal is unstable. It put in the right order all ten pairs that differ only in amount, and whose measured values differ by over 20%. None had interstitials or exchanged atoms, and none was of NiAl, TiN, Ru, Mo, Rh or Ir.", "results": {"r²SCAN": {"the residual resistivity, in µΩ·cm": 263, "the same from each cell alone, µΩ·cm": [270, 256, 262], "the same from η of 0.2 to 0.6 eV, µΩ·cm": 259, "the same for the perfect crystal, which should give zero, µΩ·cm": 1.1, "states at the Fermi level, per eV and atom": 0.32, "the perfect crystal's states there": 0.36}, "PBEsol": {"the residual resistivity, in µΩ·cm": 257, "the same from each cell alone, µΩ·cm": [267, 248, 256], "the same from η of 0.2 to 0.6 eV, µΩ·cm": 252, "the same for the perfect crystal, which should give zero, µΩ·cm": 1.4, "states at the Fermi level, per eV and atom": 0.35, "the perfect crystal's states there": 0.39}, "LDA": {"the residual resistivity, in µΩ·cm": 257, "the same from each cell alone, µΩ·cm": [267, 248, 256], "the same from η of 0.2 to 0.6 eV, µΩ·cm": 252, "the same for the perfect crystal, which should give zero, µΩ·cm": 1.4, "states at the Fermi level, per eV and atom": 0.36, "the perfect crystal's states there": 0.4}}, "the methods' range, as % of their mean": 2, "the resistivity over the number of defects for each 100 of all the sites, µΩ·cm": {"r²SCAN": 22, "PBEsol": 22, "LDA": 22}, "each element's rough share of the states at the Fermi level within the atoms' spheres, in r²SCAN, %": {"Ti": 52, "Si": 22, "Rh": 26}, "the relaxed cells, in PBEsol": {"density, g/cm³": 5.08, "the perfect crystal's density, g/cm³": 4.18, "swelling over the perfect crystal with as many sites, % by volume (unsure by 0.5 points or more)": -2.2, "the largest principal strain of any cell against the perfect crystal, at equal volumes, % (unsure by up to 2 points)": 2.8, "rms move of the atoms from their sites, Å": 0.11, "shortest and typical distance from an atom of the first element to the nearest of the second, Å": {"Rh–Rh": [3.04, 3.38], "Rh–Ti": [2.96, 3.08], "Rh–Si": [2.37, 2.46], "Ti–Ti": [3.08, 3.15], "Ti–Si": [2.48, 2.53], "Si–Si": [2.41, 2.49]}}, "the first cell": {"vectors, Å": [[-4.579, -12.115, 4.284], [4.633, 4.084, 13.043], [-11.508, 8.118, 4.337]], "atoms, Å": [["Si", -14.91, -3.29, 10.8], ["Si", -3.5, -8.72, 6.47], ["Si", -13.85, -2.54, 12.95], ["Si", -2.33, -5.33, 8.69], ["Si", -3.42, -3.27, 6.53], ["Si", -3.38, -0.59, 6.51], ["Si", -2.3, -2.69, 8.64], ["Si", -2.22, 2.75, 8.77], ["Si", -1.08, 0.79, 6.5], ["Si", -1.13, 3.48, 6.58], ["Si", 0.06, 1.27, 8.75], ["Si", -4.57, -5.23, 13.0], ["Si", -3.46, -7.37, 10.94], ["Si", -3.43, -4.7, 10.81], ["Si", -2.26, -6.75, 13.03], ["Si", -2.31, -1.3, 12.97], ["Si", -1.13, -3.3, 10.78], ["Si", -1.13, -0.64, 10.84], ["Si", 0.01, -2.73, 12.93], ["Si", 0.01, 2.84, 13.11], ["Si", 1.17, 0.77, 10.89], ["Si", 1.17, 3.3, 10.96], ["Si", 2.29, 1.41, 13.09], ["Si", -2.23, -5.41, 17.26], ["Si", -1.1, -7.35, 15.17], ["Si", -1.09, -4.73, 15.08], ["Si", -4.54, -10.85, 4.24], ["Si", -4.53, -5.38, 4.3], ["Si", 1.2, -3.29, 15.12], ["Si", 1.18, -0.71, 15.22], ["Si", -2.28, -6.72, 4.33], ["Si", -2.33, -1.31, 4.37], ["Si", -1.14, -3.26, 2.24], ["Si", -1.09, -0.71, 2.16], ["Si", -11.47, 5.41, 8.67], ["Si", -4.62, -9.26, 8.64], ["Si", -5.69, 0.85, 6.58], ["Si", -5.59, 3.47, 6.53], ["Si", -4.57, 1.3, 8.69], ["Si", -9.23, -5.38, 12.9], ["Si", -3.34, 4.7, 6.37], ["Si", -8.08, -4.72, 10.78], ["Si", -2.26, 5.42, 8.75], ["Si", -6.88, -1.31, 12.93], ["Si", -5.75, -3.23, 10.82], ["Si", -5.75, -0.67, 10.83], ["Si", -4.58, -2.73, 12.94], ["Si", -4.59, 2.79, 13.06], ["Si", -3.42, 0.77, 10.85], ["Si", -3.42, 3.34, 10.93], ["Si", -2.34, 1.37, 13.04], ["Si", -2.29, 6.74, 13.03], ["Si", -1.13, 4.84, 10.94], ["Si", -5.72, -4.75, 15.11], ["Si", 0.03, 5.31, 13.06], ["Si", -4.59, -1.31, 17.27], ["Si", -3.41, -3.27, 15.07], ["Si", -3.38, -0.69, 15.12], ["Si", -2.22, -2.67, 17.25], ["Si", -6.87, -1.21, 4.36], ["Si", -1.11, 0.72, 15.2], ["Si", -1.1, 3.23, 15.25], ["Si", -4.63, -2.73, 4.39], ["Si", -4.69, 2.72, 4.34], ["Si", -3.41, 0.7, 2.21], ["Si", -8.07, -8.78, 6.27], ["Si", -2.31, 1.41, 4.3], ["Si", -6.87, -5.33, 8.59], ["Si", -5.72, -7.38, 6.36], ["Si", -5.75, -4.81, 6.46], ["Si", -4.62, -6.7, 8.73], ["Si", -4.61, -1.24, 8.67], ["Si", -7.96, 4.96, 6.45], ["Si", -12.65, -4.49, 10.8], ["Si", -6.84, 5.51, 8.62], ["Si", -11.59, -1.29, 13.02], ["Si", -10.47, -3.22, 10.83], ["Si", -10.31, -0.62, 10.76], ["Si", -9.2, -2.68, 13.0], ["Si", -9.19, 2.92, 13.0], ["Si", -8.06, 0.8, 10.86], ["Si", -8.05, 3.33, 10.86], ["Si", -6.87, 1.39, 13.03], ["Si", -6.89, 6.77, 13.04], ["Si", -5.71, 4.8, 10.92], ["Si", -5.73, 7.37, 10.86], ["Si", -4.59, 5.35, 13.05], ["Si", -9.2, -1.31, 17.34], ["Si", -8.04, -3.25, 15.12], ["Si", -8.04, -0.62, 15.12], ["Si", -6.9, -2.71, 17.24], ["Si", -6.86, 2.85, 17.34], ["Si", -5.75, 0.74, 15.16], ["Si", -5.72, 3.28, 15.21], ["Si", -4.54, 1.42, 17.36], ["Si", -9.06, 2.64, 4.37], ["Si", -3.4, 4.7, 15.22], ["Si", -3.42, 7.42, 15.18], ["Si", -6.9, 1.37, 4.38], ["Si", -11.48, -5.32, 8.56], ["Si", -10.32, -7.36, 6.35], ["Si", -10.33, -4.77, 6.44], ["Si", -9.18, -6.82, 8.42], ["Si", -9.2, -1.22, 8.62], ["Si", -8.03, -3.37, 6.45], ["Si", -8.03, -0.66, 6.53], ["Si", -6.88, -2.73, 8.67], ["Si", -6.85, 2.89, 8.75], ["Si", -12.63, 0.81, 10.84], ["Si", -1.11, -4.66, 6.48], ["Si", -11.53, 1.38, 12.99], ["Si", 0.07, -1.23, 8.65], ["Si", -10.34, 4.83, 10.8], ["Si", -10.36, 7.48, 10.82], ["Si", -9.18, 5.44, 13.01], ["Si", 2.35, 2.69, 8.78], ["Si", -8.01, 8.86, 10.94], ["Si", -12.6, -0.65, 15.18], ["Si", -6.88, 9.36, 13.07], ["Si", 0.02, -5.38, 12.97], ["Si", -10.29, 0.77, 15.17], ["Si", -10.33, 3.31, 15.14], ["Si", -9.2, 1.29, 17.31], ["Si", -9.19, 6.78, 17.36], ["Si", -8.04, 4.79, 15.21], ["Si", -7.95, 7.48, 15.24], ["Si", -6.74, 5.5, 17.39], ["Si", -6.89, 10.88, 17.41], ["Si", -5.74, 8.82, 15.24], ["Si", -10.31, -0.74, 19.45], ["Si", -9.18, 5.29, 4.36], ["Si", -13.81, -1.19, 8.59], ["Si", -7.98, 0.79, 19.44], ["Si", -12.66, -0.72, 6.48], ["Si", -11.53, -2.7, 8.62], ["Si", -11.48, 2.83, 8.66], ["Si", -10.35, 0.78, 6.5], ["Si", -10.35, 3.44, 6.5], ["Si", -9.19, 1.37, 8.69], ["Si", -9.11, 6.94, 8.71], ["Ti", -1.13, -6.06, 10.83], ["Ti", -2.35, -8.06, 8.72], ["Ti", -1.12, 2.06, 10.92], ["Ti", -2.24, 0.06, 8.66], ["Ti", -3.41, -6.01, 15.17], ["Ti", -1.08, -2.02, 15.11], ["Ti", -2.25, -4.01, 12.94], ["Ti", -3.44, -2.03, 2.23], ["Ti", -5.69, -10.06, 6.39], ["Ti", 2.33, 4.09, 13.08], ["Ti", -1.11, -1.96, 6.51], ["Ti", -2.33, -4.0, 4.35], ["Ti", -3.45, 6.13, 10.86], ["Ti", -5.73, -1.93, 15.09], ["Ti", -6.93, -4.02, 12.97], ["Ti", -3.4, 2.03, 15.23], ["Ti", -4.59, 0.03, 13.0], ["Ti", -2.28, 4.07, 13.09], ["Ti", -8.01, -6.06, 6.33], ["Ti", -3.35, 2.15, 6.55], ["Ti", -4.62, 0.07, 4.37], ["Ti", -3.4, -1.97, 10.8], ["Ti", -4.62, -4.05, 8.63], ["Ti", -10.33, -1.96, 15.18], ["Ti", -8.02, 2.08, 15.19], ["Ti", -6.9, 4.09, 13.07], ["Ti", -7.99, -2.07, 19.45], ["Ti", -4.58, 8.09, 13.02], ["Ti", -10.34, -2.01, 6.46], ["Ti", -4.54, 4.11, 17.37], ["Ti", -6.9, 4.03, 4.28], ["Ti", -8.11, -2.03, 10.79], ["Ti", -9.21, -3.98, 8.63], ["Ti", -5.75, 2.05, 10.89], ["Ti", -6.89, 0.09, 8.69], ["Ti", -11.49, 4.1, 12.97], ["Ti", -8.03, 10.14, 15.27], ["Ti", -9.16, 8.09, 13.08], ["Ti", -10.28, 2.06, 19.46], ["Ti", -11.47, 0.02, 17.33], ["Ti", -12.65, 2.06, 6.47], ["Ti", -10.23, 6.19, 6.51], ["Ti", -10.35, 2.1, 10.85], ["Ti", -11.52, 0.13, 8.62], ["Ti", -9.12, 4.2, 8.64], ["Rh", 0.04, 4.03, 8.91], ["Rh", 0.06, -0.01, 13.05], ["Rh", -3.35, -6.04, 6.53], ["Rh", -4.66, -8.08, 4.15], ["Rh", 1.28, 2.06, 6.66], ["Rh", -0.14, 0.02, 4.32], ["Rh", -4.51, 4.11, 8.87], ["Rh", -1.12, 6.11, 15.18], ["Rh", -4.52, -3.96, 17.18], ["Rh", -5.74, -1.94, 6.53], ["Rh", -6.91, -4.13, 4.26], ["Rh", -5.8, -5.99, 10.93], ["Rh", -7.06, -8.09, 8.31], ["Rh", -11.45, -3.9, 13.14], ["Rh", -9.29, -0.03, 12.94], ["Rh", -5.7, 6.12, 15.17], ["Rh", -6.81, 0.0, 17.36], ["Rh", -7.94, 2.14, 6.7], ["Rh", -5.56, 5.95, 6.2], ["Rh", 1.21, -1.95, 10.84], ["Rh", -9.13, 4.11, 17.33], ["Rh", -7.08, 8.22, 17.48], ["Rh", -12.58, -1.7, 10.67], ["Rh", -13.77, -4.08, 8.4], ["Rh", -8.03, 6.06, 10.85]]}, "run_times": ["relaxations with the learned potential PET-MAD, and not DFT, 4 runs (210 atoms): 32 to 39 s each on 4 vCPUs (AMD EPYC, Intel Xeon).", "PBEsol relaxation, in VASP, 5 runs (210 atoms): 601 to 4,159 s each on 32 vCPUs (AMD EPYC, Intel Xeon).", "r²SCAN single point with optical matrix elements, in VASP, 6 runs (210 atoms): 1,593 to 2,865 s each on 32 vCPUs (AMD EPYC).", "PBEsol single point with optical matrix elements, in VASP, 6 runs (210 atoms): 1,251 to 2,612 s each on 32 vCPUs (AMD EPYC).", "LDA single point with optical matrix elements, in VASP, 6 runs (210 atoms): 875 to 2,419 s each on 32 vCPUs (AMD EPYC, Intel Xeon)."]}